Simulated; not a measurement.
{"formula": "RbCuRhCl6", "space_group": "C2", "property": "effective masses", "method": {"name": "r²SCAN+rVV10 without spin–orbit coupling or phonons, as the bare bands' conductivity masses, averaged over each edge's carriers at 300 K", "program": "The DFT code and BoltzTraP2 26.3.1"}, "notes": ["A carrier's mass is the harmonic mean over directions.", "The distance to the next band is the least at one k-point, among the states within 0.1 eV of the edge.", "A density-of-states mass is that of one band with both spins which would hold as many carriers.", "The moments are held in their order, which a real crystal may have lost at 300 K. Another order, even of nearly the same energy, can halve or double a heavy mass.", "Values are capped at 50 mₑ. A heavier mass is only rough, and the interpolation's noise can make it far too light.", "Coordinates of k are in the reciprocal axes of the conventional cell.", "The remaining notes are on the crystal's structure and ground state.", "r²SCAN binds monovalent Cu in halides too weakly against divalent Cu and the metal, by 0.3 to 0.5 eV for each Cu atom in our tests against measurement. So it makes the real CuCl, CuBr and CuI unstable, and halides with less Cu too stable.", "Without a U, the gap in r²SCAN+rVV10 of a compound with moments on an open d shell can be several times too narrow.", "r²SCAN+rVV10 can choose the wrong magnetic order, or give one to a crystal that really has none."], "caution": "Some of these results are doubtful; see the notes after them.", "values": {"electron_mass_mₑ": 19, "electron_masses_by_direction_mₑ": {"at 9° from [101]": 13, "along b": 15, "at 17° from [10−1]": "over 50"}, "electron_density_of_states_mass_mₑ": 10, "effective_density_of_conduction_states_at_300_K_per_cm3": 8e+20, "conduction_bottom_at": "zone-boundary point k = (0, 1, 0.5)", "distance_to_the_next_conduction_band_of_its_spin_eV": 1.31, "distance_to_the_conduction_bottom_of_the_other_spin_eV": 1.34, "hole_mass_mₑ": 11, "hole_masses_by_direction_mₑ": {"at 23° from [10−1]": 7.8, "along b": 10, "at 15° from [101]": 23}, "hole_density_of_states_mass_mₑ": 5.1, "effective_density_of_valence_states_at_300_K_per_cm3": 2.9e+20, "valence_top_at": "zone-boundary point k = (0, 1, 0.5)", "distance_to_the_next_valence_band_of_its_spin_eV": 0.15, "distance_to_the_valence_top_of_the_other_spin_eV": 0.17}, "structure": {"cell": {"a": 6.327, "b": 10.385, "c": 7.324, "beta": 92.15}, "sites": [["Rb", "2a", 0, 0, 0], ["Cu", "2b", 0, 0.6866, 0.5], ["Rh", "2b", 0, 0.3527, 0.5], ["Cl", "4c", 0.1319, 0.5223, 0.6861], ["Cl", "4c", 0.1576, 0.2032, 0.6995], ["Cl", "4c", 0.1897, 0.8428, 0.6634]], "relaxed_in": "r²SCAN+rVV10", "starting_structure": "a calculated one from the Alexandria database"}, "ground_state": {"method": "r²SCAN+rVV10", "program": "dft", "energy_above_hull_meV_per_atom": 54, "magnetic_order": "ferromagnetic", "kind_of_order_is_decided_in_this_method": false}, "notes_on_the_results": {"notes": ["Electrons, whose edge lies at the zone-boundary point k = (0, 1, 0.5): 12.8 mₑ at 9° from [101], 14.9 along b and 73 at 17° from [10−1], with a harmonic mean of 18.9. Their density-of-states mass, that of one band with both spins which would hold as many carriers as all their valleys do, is 10.0 mₑ. At the edge's own wavevector, the next band of its spin lies 1.48 eV higher. Among the states within 0.1 eV of the edge, that vertical distance falls to about 1.31 eV. The other spin's edge lies about 1.34 eV higher.", "The gap of these bands, 0.62 eV, is well under HSE06's, 2.41, but HSE06 can overstate the gaps of such compounds, so either may be the nearer.", "The remaining notes are on the crystal's structure and ground state.", "The crystal's relaxation began in space group P312 with 9 atoms in the primitive cell, and didn't keep that symmetry.", "The magnetic order is undecided, since the lowest states are too close to rank with confidence.", "The gap depends on the order: in r²SCAN+rVV10 and on the same k-points, another state, with opposed spins and no net moment, has a gap that is 0.07 eV wider."], "on_the_method": {"known_error": "We have no test on magnets or on bands as narrow as its electrons' and holes', whose masses depend strongly on the functional, and whose real carriers often hop as small polarons."}}, "run_times": {"this_property": ["r²SCAN+rVV10 single point with band energies, 5 runs (9 atoms, 180 k-points, spin-polarised): from 15 s (bands at 72 k-points) to 58 s (bands at 320 k-points) on 16 vCPUs, summing to 3.4 min.", "BoltzTraP2, band interpolation and Boltzmann transport (9 atoms, 7 bands, 299 irreducible k-points): 6 s on 4 vCPUs (AMD EPYC).", "Together these used 54 vCPU-minutes."]}}